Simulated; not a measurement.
{"formula": "Cs2CaCl3F", "space_group": "Immm", "property": "Bader charges", "method": {"name": "r²SCAN+rVV10, with Bader's analysis of the density", "program": "our DFT code", "known_error": "In our tests on over 100 crystals, our DFT code's and VASP's mean charges of an element differed by 0.01 e in the median, and by about 0.3 e at most, in perchlorates, where our DFT code's match a calculation with all the electrons."}, "notes": ["A Bader charge is not an oxidation state: in a salt it's usually smaller, and in an alloy it also counts how the atoms share the space.", "Our own script averages the atoms' charges, and gives any maximum of the density on a bond between two like atoms of a non-metal or metalloid to those atoms.", "The remaining notes are on the crystal's structure and ground state.", "The gap of a halide in r²SCAN+rVV10 is typically 25 to 35% too narrow, by our tests."], "structure": {"cell": {"a": 4.43, "b": 5.454, "c": 17.695}, "sites": [["Cs", "4i", 0, 0, 0.3515], ["Ca", "2a", 0, 0, 0], ["Cl", "2d", 0.5, 0, 0.5], ["Cl", "4i", 0, 0, 0.1567], ["F", "2b", 0, 0.5, 0.5]], "relaxed_in": "r²SCAN+rVV10", "starting_structure": "a calculated one from the Alexandria database"}, "values": {"mean_charges_e": {"Cs": 0.86, "Ca": 1.62, "Cl": -0.83, "F": -0.86}, "mean_basin_volumes_Å3": {"Cs": 37.5, "Ca": 12.6, "Cl": 34.8, "F": 18.9}}, "ground_state": {"method": "r²SCAN+rVV10", "program": "our DFT code", "energy_above_hull_meV_per_atom": 42, "magnetic_order": "none"}, "run_times": {"this_property": ["Our DFT code, r²SCAN+rVV10 single point with Bader charges (7 atoms, 240 k-points): 23 s on 4 vCPUs (Intel Xeon)."]}}